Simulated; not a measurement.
{"formula": "TiTa2Ir9", "space_group": "P4/mmm", "property": "electric field gradients and quadrupole couplings", "method": {"name": "r²SCAN", "program": "dft", "known_error": "These runs use's own PAW data, which differ from the ground state's."}, "notes": ["The gradients are for atoms at rest. Vzz is the tensor's principal value of largest size. A coupling is the size of eQVzz/h, for the isotope's tabulated quadrupole moment Q (Stone, IAEA, INDC(NDS)-0833, 2021). A site's number counts its element's sites in the structure's order.", "Spin–orbit coupling is left out, which can move the gradients at and beside Ta and Ir. In our tests it moved some heavy elements' by next to nothing, and Bi's in Bi₂Se₃ by over half."], "caution": "Some of these results are doubtful; see the notes after them.", "structure": {"cell": {"a": 3.884, "c": 11.641}, "sites": [["Ti", "1a", 0, 0, 0], ["Ta", "2g", 0, 0, 0.3303], ["Ir", "1c", 0.5, 0.5, 0], ["Ir", "2e", 0, 0.5, 0.5], ["Ir", "2h", 0.5, 0.5, 0.3331], ["Ir", "4i", 0, 0.5, 0.1654]], "relaxed_in": "r²SCAN", "starting_structure": "a calculated one from the Alexandria database"}, "values": {"sites": {"Ti": {"Vzz_1e21_V_per_m2": 0.32, "asymmetry": 0.0, "isotope": "49Ti", "quadrupole_coupling_size_MHz": 1.88, "highest_NQR_line_MHz": 0.404}, "Ta": {"Vzz_1e21_V_per_m2": -0.7, "asymmetry": 0.0, "isotope": "181Ta", "quadrupole_coupling_size_MHz": 53.4, "highest_NQR_line_MHz": 11.4}, "Ir1": {"Vzz_1e21_V_per_m2": -3.94, "asymmetry": 0.0, "Vzz_axis": "along c", "isotope": "191Ir", "quadrupole_coupling_size_MHz": 77.6, "highest_NQR_line_MHz": 38.8}, "Ir2": {"Vzz_1e21_V_per_m2": -1.91, "asymmetry": 0.19, "Vzz_axis": "at right angles to c", "isotope": "191Ir", "quadrupole_coupling_size_MHz": 37.6, "highest_NQR_line_MHz": 18.9}, "Ir3": {"Vzz_1e21_V_per_m2": -1.78, "asymmetry": 0.0, "Vzz_axis": "along c", "isotope": "191Ir", "quadrupole_coupling_size_MHz": 35.1, "highest_NQR_line_MHz": 17.6}, "Ir4": {"Vzz_1e21_V_per_m2": -3.33, "asymmetry": 0.09, "Vzz_axis": "at right angles to c", "isotope": "191Ir", "quadrupole_coupling_size_MHz": 65.8, "highest_NQR_line_MHz": 32.9}}}, "ground_state": {"method": "r²SCAN", "program": "dft", "energy_above_hull_meV_per_atom": 0, "magnetic_order": "none"}, "notes_on_the_results": {"notes": ["At Ir1, a coarser mesh of k-points changes the gradient by 7%.", "At Ir2, a coarser mesh of k-points changes the gradient by 12%.", "At Ir3, a coarser mesh of k-points changes the gradient by 10%.", "At Ir4, a coarser mesh of k-points changes the gradient by 7%.", "By Löwdin's projections in the DFT code, Ir1's d orbitals hold 7.91 electrons, and dxy + dx²−y² − (dxz + dyz)/2 − dz² is +0.06, with z along the axis of Vzz; Ir2's d orbitals hold 7.90 electrons, and dxy + dx²−y² − (dxz + dyz)/2 − dz² is +0.03, with z along the axis of Vzz; Ir4's d orbitals hold 7.90 electrons, and dxy + dx²−y² − (dxz + dyz)/2 − dz² is +0.04, with z along the axis of Vzz. These counts move charge from anions to cations, so they compare only between sites with like neighbours, and to about 0.03 electron. A positive imbalance makes Vzz more positive, but uneven p orbitals, which aren't counted, often outweigh it.", "The gradient at Ir1, Ir2, Ir3 and Ir4 is less sure than the known error says.", "At Ti and Ta, a coarser mesh of k-points may change the gradient by up to a quarter, or by 0.04 × 10²¹ V/m² where it is small."]}, "run_times": {"this_property": ["r²SCAN single point with electric field gradients (12 atoms, 1,024 k-points): 86 s on 4 vCPUs (Intel Xeon).", "r²SCAN single point with electric field gradients on a coarser k-mesh as a check (12 atoms, 486 k-points): 61 s on 4 vCPUs (Intel Xeon).", "r²SCAN single point (12 atoms, 486 k-points): 38 s on 4 vCPUs (AMD EPYC).", "Together these used 12 vCPU-minutes."]}}